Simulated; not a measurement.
{"formula": "AgCuGa2O4", "space_group": "P-6m2", "property": "piezoelectric response", "method": {"name": "r²SCAN, from the Berry phases and stresses of strained cells, the Born charges and the vibrations at Γ, at 0 K", "program": "dft", "known_error": "In our tests of r²SCAN on three crystals like wurtzite, d₃₃ was 2 to 20% from the measured one, and a soft crystal's coefficients, or those whose electrons' and atoms' parts largely cancel, can be much further off."}, "notes": ["The coefficients are the independent ones of one domain, in Voigt's notation, with x along a and y in the plane of a and b. e is for a held strain, and d for a free crystal.", "The remaining notes are on the crystal's structure and ground state.", "r²SCAN binds monovalent Cu in oxides too weakly against divalent Cu and the metal, by about 0.1 eV for each Cu atom in our test against measurement. So it makes Cu₂O unstable against CuO and Cu, though the real one is stable.", "r²SCAN puts Cu's and Ag's filled d levels too high, so such a compound's gap is typically 0.8 to 1.5 eV too narrow, and can close."], "caution": "Some of these results are doubtful; see the notes after them.", "structure": {"cell": {"a": 2.976, "c": 11.923}, "sites": [["Ag", "1a", 0, 0, 0], ["Cu", "1d", "1/3", "2/3", 0.5], ["Ga", "2i", "2/3", "1/3", 0.2605], ["O", "2g", 0, 0, 0.1763], ["O", "2h", "1/3", "2/3", 0.3449]], "relaxed_in": "r²SCAN", "starting_structure": "a calculated one from the Open Quantum Materials Database"}, "values": {"largest_longitudinal_e_C_per_m2": 0.01, "largest_longitudinal_d_pC_per_N": 0.1, "largest_shear_d_pC_per_N": 0.1, "size_of_hydrostatic_d_pC_per_N": 0.0, "largest_longitudinal_g_mV_m_per_N": 0.6, "largest_thickness_coupling_k2_percent": 0.0, "largest_shear_thickness_coupling_k2_percent": 0.0, "largest_clamped_film_e31f_C_per_m2": 0.01, "largest_harvesting_figure_GPa": 0.0, "e_C_per_m2": {"e22": 0.01}, "d_pC_per_N": {"d22": 0.1}, "elastic_constants_GPa": {"C11": 260, "C12": 93.6, "C13": 92.1, "C33": 480, "C44": 18.6}}, "ground_state": {"method": "r²SCAN", "program": "dft", "energy_above_hull_meV_per_atom": 31, "magnetic_order": "none"}, "notes_on_the_results": {"notes": ["The longitudinal e is largest in size along the lattice's [1 −1 0], at +0.01 C/m². Of that, −0.01 comes from the electrons with the atoms held, and +0.02 from the atoms' shifts.", "A plate's most nearly longitudinal thickness vibration has a coupling k² of under 0.1%, however the plate is cut. A shear thickness vibration's k² is under 0.1% in any cut.", "In a film that its substrate holds in the plane, the transverse coefficient e₃₁,f, which is the charge on its faces for a stretch in the plane, is up to 0.01 C/m² in size, with the film's normal along the lattice's [1 −1 0]. The harvesting figure e₃₁,f²/ε is under 0.1 GPa.", "In size, the largest longitudinal d is 0.1 pC/N, along the lattice's [1 −1 0]. The largest voltage coefficient g of a plate with electrodes on its faces, which is d over the free crystal's permittivity, both along its normal, is 0.6 mV m/N, along the lattice's [1 −1 0]. The largest shear coefficient of any cut is 0.1 pC/N in size, with the field along a, and the shear in a plane that contains the field. The crystal isn't polar, so an equal pressure on all sides gives no polarisation.", "No total e here reaches 0.1 C/m², and two programs' values can differ by 0.02 C/m², so e and the figures that follow from it are rough."]}, "run_times": {"this_property": ["r²SCAN DFPT Γ-point phonons, permittivity and Born charges with their ground state (8 atoms, 363 k-points, 576-point k-mesh for the field's response in a reduced basis): 3.3 min on 16 vCPUs (Intel Xeon).", "r²SCAN single point with Berry-phase polarisation, 5 runs (8 atoms, 363 k-points): 30 to 83 s each on 4 vCPUs (AMD EPYC), summing to 4.3 min.", "Together these used 70 vCPU-minutes."]}}